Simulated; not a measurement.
{"series": "A metal's adatom takes a ligand from the terrace and desorbs (the metal and its face: Ru on Ru(10-10); the element that it takes: Cl; the atoms of that element that it already has: 2; the atoms of that element on the cell's terrace: 6)", "what_changes": "its other ligands, which are O atoms", "about": "These values are gathered from the members' own records, and the series may have further members that aren't given here. A pair of members is compared in the methods that have both. The methods disagree on it if two put it in opposite orders, each by more than any stated margin, and it's otherwise too close to tell if one is within that margin. Signs are counted likewise. A percentage is null where the mean size is within the margin. Agreement between methods doesn't show that they're right.", "quantities": [{"quantity": "the barrier to the ligand's uptake, from the lowest earlier minimum, in eV"}, {"quantity": "the reaction energy of the ligand's uptake, to the lowest adsorbed product found, in eV", "methods_and_checks": ["Plane-wave PAW DFT on slabs in the DFT code, with no zero-point terms. A learned potential proposed the structures, r²SCAN+rVV10 converged them, and any other method is a single point on those. This sort of step hasn't been checked against measurements. In a related check of 14 measured bonds of H, O, Cl and I atoms to metals, r²SCAN+rVV10 overbound by a mean 12% (28% in the four with a halogen), where RPBE erred by 5%. RPBE has no dispersion term, so can put a state that dispersion binds, as it does a large adsorbed molecule, far too high. The methods' agreement is therefore also counted without it."], "agreement": {"margin": 0.03, "all methods but RPBE": {"on_each_pair's_order": {"agree": 0, "disagree": 0, "too_close_to_tell": 1}}, "all methods": {"on_each_pair's_order": {"agree": 0, "disagree": 1}}, "rev-vdW-DF2 against r²SCAN+rVV10": {"on_each_pair's_order": {"agree": 0, "disagree": 0, "too_close_to_tell": 1}, "mean_difference": -0.02, "mean_absolute_difference_as_percent_of_the_mean_size": 11.4}, "RPBE against r²SCAN+rVV10": {"on_each_pair's_order": {"agree": 0, "disagree": 0, "too_close_to_tell": 1}, "mean_difference": -0.125, "mean_absolute_difference_as_percent_of_the_mean_size": 134.3}}}, {"quantity": "the desorption energy of the lowest adsorbed product found, in eV", "methods_and_checks": ["Plane-wave PAW DFT on slabs in the DFT code, with no zero-point terms. A learned potential proposed the structures, r²SCAN+rVV10 converged them, and any other method is a single point on those. This sort of step hasn't been checked against measurements. In a related check of 14 measured bonds of H, O, Cl and I atoms to metals, r²SCAN+rVV10 overbound by a mean 12% (28% in the four with a halogen), where RPBE erred by 5%. RPBE has no dispersion term, so can put a state that dispersion binds, as it does a large adsorbed molecule, far too high. The methods' agreement is therefore also counted without it."], "agreement": {"margin": 0.03, "all methods but RPBE": {"on_each_pair's_order": {"agree": 1, "disagree": 0}}, "all methods": {"on_each_pair's_order": {"agree": 0, "disagree": 1}}, "rev-vdW-DF2 against r²SCAN+rVV10": {"on_each_pair's_order": {"agree": 1, "disagree": 0}, "mean_difference": -0.28, "mean_absolute_difference_as_percent_of_the_mean_size": 5.0}, "RPBE against r²SCAN+rVV10": {"on_each_pair's_order": {"agree": 0, "disagree": 1}, "mean_difference": -2.94, "mean_absolute_difference_as_percent_of_the_mean_size": 52.5}}}, {"quantity": "the reaction energy, to the product in the gas, in eV", "methods_and_checks": ["Plane-wave PAW DFT on slabs in the DFT code, with no zero-point terms. A learned potential proposed the structures, r²SCAN+rVV10 converged them, and any other method is a single point on those. This sort of step hasn't been checked against measurements. In a related check of 14 measured bonds of H, O, Cl and I atoms to metals, r²SCAN+rVV10 overbound by a mean 12% (28% in the four with a halogen), where RPBE erred by 5%. RPBE has no dispersion term, so can put a state that dispersion binds, as it does a large adsorbed molecule, far too high. The methods' agreement is therefore also counted without it."], "agreement": {"margin": 0.03, "all methods but RPBE": {"on_each_pair's_order": {"agree": 1, "disagree": 0}}, "all methods": {"on_each_pair's_order": {"agree": 0, "disagree": 0, "too_close_to_tell": 1}}, "rev-vdW-DF2 against r²SCAN+rVV10": {"on_each_pair's_order": {"agree": 1, "disagree": 0}, "mean_difference": -0.3, "mean_absolute_difference_as_percent_of_the_mean_size": 5.2}, "RPBE against r²SCAN+rVV10": {"on_each_pair's_order": {"agree": 0, "disagree": 0, "too_close_to_tell": 1}, "mean_difference": -3.07, "mean_absolute_difference_as_percent_of_the_mean_size": 53.0}}}]}